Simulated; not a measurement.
{"formula": "K2HfF6", "space_group": "Fm-3m", "property": "infrared spectrum", "method": {"name": "r²SCAN, from the harmonic vibrations at Γ and the Born charges", "program": "dft", "known_error": "In our tests of r²SCAN on 200 measured infrared and Raman lines of 41 crystals, half of the frequencies were within 1.6% and nine in ten within 7%, soft ones worst, but no intensity was compared with a measurement."}, "notes": ["By symmetry, the optical modes are A1g + Eg + 2T2g, seen in Raman spectra alone; 3T1u, seen in infrared spectra alone; and T1g + T2u, seen in neither.", "Only a few kinds of bond are examined in naming a mode's motion, so it may also stretch others.", "The lines are at their harmonic, transverse frequencies, and a negative one is imaginary. Stability away from Γ wasn't calculated. Intensities are areas, averaged over directions and for a mole of the formula as it's written. A relative one has the largest as 100, and is null where symmetry forbids the line. Only the main shares of the kinetic energy are given.", "The values leave out spin–orbit coupling.", "The remaining notes are on the crystal's structure and ground state.", "A real form can lie above another if it is made at high pressure or temperature. DFT can also misrank two forms, as r²SCAN puts rutile above anatase, and hcp Co above bcc.", "The gap of a halide in r²SCAN is typically 25 to 35% too narrow, by our tests."], "caution": "Some of these results are doubtful; see the notes after them.", "values": {"infrared_active_lines": 3, "strongest_line_cm-1": null, "as_calculated_for_the_unstable_structure": {"strongest_line_cm-1": 507, "its_intensity_km_per_mol": 923, "total_intensity_km_per_mol": 1620, "highest_polar_longitudinal_frequency_cm-1": 562, "lines": [{"frequency_cm-1": -80, "symmetry": "T1g", "relative_intensity": null, "raman_active": false, "kinetic_energy": "F 100%", "motion": "turns HfF₆ groups"}, {"frequency_cm-1": 70, "symmetry": "T1u", "relative_intensity": 43, "raman_active": false, "kinetic_energy": "K 76%, F 18%"}, {"frequency_cm-1": 83, "symmetry": "T2g", "relative_intensity": null, "raman_active": true, "kinetic_energy": "K 97%"}, {"frequency_cm-1": 97, "symmetry": "T2u", "relative_intensity": null, "raman_active": false, "kinetic_energy": "F 100%", "motion": "bends HfF₆ groups"}, {"frequency_cm-1": 185, "symmetry": "T1u", "relative_intensity": 33, "raman_active": false, "kinetic_energy": "F 66%, Hf 31%", "motion": "bends HfF₆ groups"}, {"frequency_cm-1": 244, "symmetry": "T2g", "relative_intensity": null, "raman_active": true, "kinetic_energy": "F 97%", "motion": "bends HfF₆ groups"}, {"frequency_cm-1": 507, "symmetry": "T1u", "relative_intensity": 100, "raman_active": false, "kinetic_energy": "F 86%", "motion": "stretches Hf–F antisymmetrically"}, {"frequency_cm-1": 510, "symmetry": "Eg", "relative_intensity": null, "raman_active": true, "kinetic_energy": "F 100%", "motion": "stretches Hf–F antisymmetrically"}, {"frequency_cm-1": 604, "symmetry": "A1g", "relative_intensity": null, "raman_active": true, "kinetic_energy": "F 100%", "motion": "stretches Hf–F symmetrically"}]}}, "structure": {"cell": {"a": 8.506}, "sites": [["K", "8c", 0.25, 0.25, 0.25], ["Hf", "4a", 0, 0, 0], ["F", "24e", 0.2342, 0, 0]], "relaxed_in": "r²SCAN", "starting_structure": "a calculated one from the Materials Project"}, "ground_state": {"method": "r²SCAN", "program": "dft", "energy_above_hull_meV_per_atom": 92, "magnetic_order": "none"}, "notes_on_the_results": {"notes": ["No line or strength counts as a value, since the structure is unstable.", "The Born charges, as means over directions and each element's atoms, are 1.17 for K, 4.01 for Hf and −1.06 for F. A line's dipole needn't follow from the mean Born charges, since their principal values run from −1.57 to −0.80 for F. A flat surface's strongest phonon polariton, at which the permittivity is −1, lies at 543 cm⁻¹.", "An imaginary frequency means that in r²SCAN the crystal would distort along that vibration. Moving the atoms along the vibration at 80i cm⁻¹ would lower the space group to I4/m, R-3 or C2/m, or further, depending on how its components are combined.", "The remaining notes are on the crystal's structure and ground state.", "The crystal lies 92 meV per atom above another structure of this formula, one from the Materials Project in space group C2/c."]}, "run_times": {"this_property": ["r²SCAN DFPT Γ-point phonons, permittivity and Born charges with their ground state (9 atoms, 4×4×4 k-mesh, further k-points of its own for the field's response): 56 s on 4 vCPUs (Intel Xeon Platinum 8223CL)."]}}